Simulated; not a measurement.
{"formula": "Cs2KBP2", "space_group": "C2/m", "property": "effective masses", "method": {"name": "r²SCAN+rVV10 without spin–orbit coupling or phonons, as the bare bands' conductivity masses, averaged over each edge's carriers at 300 K", "program": "The DFT code and BoltzTraP2 26.3.1", "known_error": "We have no test on bands as narrow as its holes', whose masses depend strongly on the functional, and whose real carriers often hop as small polarons, while in our tests the electrons' masses of 12 semiconductors were 8% off HSE06's."}, "notes": ["A carrier's mass is the harmonic mean over directions.", "The distance to the next band is the least at one k-point, among the states within 0.1 eV of the edge.", "The remaining notes are on the crystal's structure and ground state.", "The gap in r²SCAN+rVV10 is typically 20 to 30% too narrow, by our tests."], "values": {"electron_mass_mₑ": 0.97, "electron_masses_by_direction_mₑ": {"at 7° from the normal to the bc plane": 0.67, "along b": 0.77, "at 7° from c": 3.4}, "electron_density_of_states_mass_mₑ": 1.0, "effective_density_of_conduction_states_at_300_K_per_cm3": 2.7e+19, "conduction_bottom_at": "Γ", "distance_to_the_next_conduction_band_eV": 0.37, "hole_mass_mₑ": 9.2, "hole_masses_by_direction_mₑ": {"along b": 5.5, "at 12° from a": 10, "at 12° from the normal to the ab plane": 21}, "hole_density_of_states_mass_mₑ": 9.9, "effective_density_of_valence_states_at_300_K_per_cm3": 7.8e+20, "valence_top_at": "Γ", "distance_to_the_next_valence_band_eV": 0.0}, "structure": {"cell": {"a": 13.274, "b": 5.456, "c": 13.108, "beta": 119.03}, "sites": [["Cs", "4i", 0.3213, 0, 0.4083], ["Cs", "4i", 0.4846, 0, 0.8202], ["K", "4i", 0.2032, 0, 0.8643], ["B", "2a", 0, 0, 0], ["B", "2c", 0, 0, 0.5], ["P", "4i", 0.0288, 0, 0.3812], ["P", "4i", 0.1523, 0, 0.085]], "relaxed_in": "r²SCAN+rVV10", "starting_structure": "a calculated one from the Alexandria database"}, "ground_state": {"method": "r²SCAN+rVV10", "program": "dft", "energy_above_hull_meV_per_atom": 14, "magnetic_order": "none"}, "run_times": {"this_property": ["r²SCAN+rVV10 single point with band energies, 5 runs (12 atoms, 25 k-points): from 7 s (bands at 41 k-points) to 18 s (bands at 320 k-points) on 16 vCPUs (AMD EPYC), summing to 60 s.", "BoltzTraP2, band interpolation and Boltzmann transport (12 atoms, 6 bands, 544 irreducible k-points): 6 s on 4 vCPUs (AMD EPYC).", "Together these used 16 vCPU-minutes."]}}